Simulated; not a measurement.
{"formula": "CePtBr6", "space_group": "C2/m", "property": "orbital make-up of the electronic states", "method": {"name": "r²SCAN+rVV10, with Löwdin's projections of the states", "program": "our DFT code", "known_error": "In our tests on 61 crystals, our DFT code and VASP agreed within 0.05 eV on a centre and 1 point on a share nine times in ten, but another choice of orbitals often changes a share by 10 to 60% of itself, and typically moves a centre by 0.1 eV, or by 0.3 for an early metal's d and 0.7 for a metal's p."}, "notes": ["Our DFT code projects the states on free atoms' orbitals, made orthogonal by Löwdin's method, and our own script averages over energy, so counts and shares are approximate.", "A shell's centre is the mean energy of the middle 80% of its filled states, over all its element's atoms, and its marks are the means around their 10% and 90% points. Its count includes its share of the bonds, so a formally empty shell has one too.", "Energies are from the valence-band top, and states are counted down to −12 eV, or −17 for Ce 5d and Br 4p. A shell may have gaps between its marks, so its centre is a mean and needn't be a level. Weight in a distant band can pull a mark far out, and the centre too.", "The shares of the highest filled and the lowest empty state are means over any states that are degenerate with them. Those within 0.3 eV can differ, since a flatter band nearby can outweigh that state.", "The rest of the states lies in shells that aren't named, such as most elements' outer s, or in no orbital, as between the atoms. Most metals' empty p shells aren't projected on, so their neighbours' counts and shares take in part of that weight.", "The d shell of Ce is wide enough to take in part of the neighbours' states, so its weight in the filled states can be too high.", "These states are calculated without spin–orbit coupling, which would split Br 4p, Ce 4f and Pt 5d.", "The remaining notes are on the crystal's structure and ground state.", "r²SCAN leaves the 4f electron of trivalent Ce at the Fermi level, which can make an insulator a metal. A partly filled 4f shell has several states in r²SCAN, and a calculation can end in one that is up to 0.1 eV per atom above the lowest.", "With spin–orbit coupling a gap in r²SCAN+rVV10 is usually too narrow, so it needn't be nearer the real one than the gap without."], "caution": "The crystal's structure or ground state is in some doubt; see the notes after the results.", "structure": {"cell": {"a": 7.028, "b": 11.042, "c": 6.751, "beta": 100.52}, "sites": [["Ce", "2a", 0, 0, 0], ["Pt", "2c", 0, 0, 0.5], ["Br", "4i", 0.3587, 0, 0.225], ["Br", "8j", 0.144, 0.1619, 0.7289]], "relaxed_in": "r²SCAN+rVV10", "starting_structure": "a calculated one from the Alexandria database"}, "values": {"filled_shells": {"Ce 5d": {"electrons_per_atom": 2.0, "centre_eV": null, "lower_mark_eV": null, "upper_mark_eV": -1.4}, "Ce 4f": {"electrons_per_atom": 1.0, "centre_eV": -1.33, "lower_mark_eV": -2.5, "upper_mark_eV": -0.4}, "Pt 5d": {"electrons_per_atom": 8.7, "centre_eV": -2.22, "lower_mark_eV": -4.9, "upper_mark_eV": -0.4}, "Br 4p": {"electrons_per_atom": 5.2, "centre_eV": -2.37, "lower_mark_eV": -4.4, "upper_mark_eV": -0.9}}, "shares_within_0.3_eV_of_the_valence_band_top_percent": {"Br 4p": 46, "Pt 5d": 44, "Ce 4f": 5, "Ce 5d": 1, "the rest": 4}, "shares_within_0.3_eV_of_the_conduction_band_bottom_percent": {"Ce 4f": 96, "Br 4p": 3, "Pt 5d": 1}, "shares_of_the_highest_filled_state_percent": {"Br 4p": 52, "Pt 5d": 42, "Ce 5d": 2, "the rest": 4}, "shares_of_the_lowest_empty_state_percent": {"Ce 4f": 99, "Br 4p": 1}}, "ground_state": {"method": "r²SCAN+rVV10", "program": "our DFT code", "energy_above_hull_meV_per_atom": 119, "magnetic_order": "none"}, "notes_on_the_results": {"notes": ["Part of Ce 5d lies far down, among the s bands, which pull its lower mark down to −14.3 eV, and can pull its centre too, which comes out at −4.03 eV, so neither is given as a value.", "The remaining notes are on the crystal's structure and ground state.", "In our tests on compounds of Rh, Ir, Pd, Pt or Au with oxygen or a halogen, so narrow a gap in r²SCAN+rVV10 was typically 45 to 65% narrower than HSE06's, which may itself be too wide.", "Its Ce comes out tetravalent, with no moment, which is doubtful in a compound without N, O, F or Cl: in our tests Ce was trivalent in all 30 such compounds that had a gap and a measured structure, though most of their formulas ask for that. So the real crystal, if it exists, may have moments on Ce, and then a narrower gap or none, whatever the method's usual error."]}, "run_times": {"this_property": ["Our DFT code, r²SCAN+rVV10 single point with density of states (8 atoms, 5×5×5 k-mesh, 900-point k-mesh for the density of states): 33 s on 16 vCPUs (Intel Xeon)."]}}